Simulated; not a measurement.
{"formula": "LaCu2Sn2", "space_group": "C2/m", "property": "plasma frequency and Fermi velocity", "method": {"name": "r²SCAN", "program": "The DFT code and BoltzTraP2 26.3.1", "known_error": "In our tests on 28 metals, its plasma frequencies missed the measured ones by 13% in the median and were mostly too high, most of all in the magnets Fe and FeSn, at 1.7 and 2.6 times the measured."}, "notes": ["BoltzTraP2 interpolated the bands from 516 irreducible k-points. The sums over the Fermi surface are at 300 K, without spin–orbit coupling. The plasma frequency is Drude's, unscreened. All electrons are taken to have one mean free path λ, which isn't calculated. Correlations that make electrons heavier are left out."], "values": {"plasma_frequency_eV": 4.58, "rms_fermi_velocity_1e5_m_per_s": 7.88, "resistivity_times_mean_free_path_1e-16_ohm_m2": 19.1, "lowest_plasma_frequency_eV": 3.84, "highest_plasma_frequency_eV": 5.16, "resistivity_times_mean_free_path_along_best_axis_1e-16_ohm_m2": 15.9, "resistivity_times_mean_free_path_along_worst_axis_1e-16_ohm_m2": 25.3}, "structure": {"cell": {"a": 11.291, "b": 4.356, "c": 4.68, "beta": 110.25}, "sites": [["La", "2a", 0, 0, 0], ["Cu", "4i", 0.2534, 0, 0.8435], ["Sn", "4i", 0.3622, 0, 0.4287]], "relaxed_in": "r²SCAN", "starting_structure": "a calculated one from the Alexandria database"}, "ground_state": {"method": "r²SCAN", "program": "dft", "energy_above_hull_meV_per_atom": 0, "magnetic_order": "none"}, "notes_on_the_results": {"notes": ["The plasma frequency is 5.16 eV at 9° from the normal to the bc plane, 4.65 along b and 3.84 at 9° from c, with a root mean square of 4.58. On their own k-mesh, these sums have 0.28 states per eV and atom at the Fermi level.", "The resistivity times λ is 15.9 × 10⁻¹⁶ Ω m² at 2° from the normal to the bc plane, 18.4 along b and 25.3 at 2° from c, with a harmonic mean of 19.1."]}, "run_times": {"this_property": ["r²SCAN single point with band energies (5 atoms, 420 k-points, bands at 216 k-points): 18 s on 4 vCPUs (AMD EPYC).", "r²SCAN single point with band energies, 2 runs (5 atoms, 420 k-points): 11 s (bands at 516 k-points) and 11 s (bands at 320 k-points) on 16 vCPUs (AMD EPYC).", "BoltzTraP2, band interpolation and Boltzmann transport, 2 runs (5 atoms, 3 bands): 6 s (216 irreducible k-points) and 7 s (516 irreducible k-points) on 4 vCPUs (AMD EPYC).", "Together these used 7.9 vCPU-minutes."]}}